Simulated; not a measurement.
{"subject": "A step of wet etching: the Si–Si bond of Si(SiH₃)F₂–SiH₃, attacked in water by HF with HCl, with 3 further water molecules", "context": "The cluster is a free molecule that stands for one site of silicon, with no lattice to hold it. The etchant is met in HF–HCl cleans. Clusters and etchants are crossed systematically, so this needn't be a workable etch, and one step's rate isn't a film's etch rate.", "cluster_smiles": "F[Si:1](F)([SiH3])[SiH3:2]", "etchant_smiles": "[FH:3].Cl", "numbered_atoms": "1 is the centre, 2 leaves it, and 3 or an atom like it attacks. Protons on N, O, S and halogens are free to move, so the names are of the starting forms.", "total_charge": 0, "method": {"search": "A learned potential (OrbMol-v2), with a correction for the solvent that we fitted to DFT, searched at random for the complexes, intermediates and saddles, with protons passing directly or by way of the other molecules. It kept only paths on which the named etchant breaks the named bond, though a water may bind the centre too, and which leave the cluster's other bonds whole. So an attack by another of the molecules, on another bond or on a capping group may be faster. Most of that search ran on a quicker network that we taught to copy the potential, which then refined the lowest. All structures are closed shells, so no path by way of radicals, or of the solid's own electrons and holes, was searched.", "structures_and_vibrations": "B3LYP-D4 in PySCF, in a C-PCM continuum of water with SMD's radii (but at least 2 Å for metals), then converged the lowest candidates, followed each saddle downhill to both its ends by relaxations in short steps, and gave the vibrations, by differences of its forces. Its basis is def2-SVP on H to F, and def2-TZVP on heavier atoms without the main groups' f functions, with diffuse functions on N, chalcogens and halogens. Every structure, vibration and energy here is from DFT or beyond. ", "energies": "Final energies are single points by PySCF, in the def2-TZVPD basis with density fitting, in SMD's continuum of water at 25 °C, with SMD18's radii for Br and I and at least 2 Å for each metal. Elements past Kr have def2's scalar-relativistic core potentials, and there is no other relativity, no spin–orbit coupling and no counterpoise correction. The second continuum is C-PCM, with 1.2 times the van der Waals radii (1.32 Å for H, and at least 2.4 Å for metals) and no surface tensions. The values in a vacuum are on the same structures. There most ions with two or more negative charges don't bind their last electrons, which only the basis holds in. CCSD(T) is a composite estimate of its basis limit in a vacuum, with ωB97M-V's solvation energy added: Hartree–Fock in quadruple zeta, MP2's correlation extrapolated from triple and quadruple zeta (both by PySCF), and Psi4's DLPNO-CCSD(T) less its local MP2 in triple zeta, with its normal cut-offs, but for a tight one on pairs and looser ones on triples. The bases are jun-cc-pV(n+d)Z for H, B to F and Al to Cl, cc-pwCVnZ for the d block, and aug-cc-pwCVnZ less its highest diffuse shell for the heavier p block, with core potentials from Cu on. The d block's outer cores and the heavier p block's d shells are correlated, and other cores are frozen. On 14 small reactions of ours, the local approximation was 0.014 eV (0.6% of their mean size) from canonical CCSD(T) on average, and at most 0.04 eV (3%), and bound every complex a little too weakly.", "charges_and_bond_orders": "Charges, Wiberg's bond orders (both in intrinsic atomic orbitals) and frontier levels are ωB97M-V's in SMD. Atoms are numbered by their lines in that point's own structure, and angles are in degrees.", "free_energies": "A free energy adds to each method's energy the zero-point and thermal terms of a rigid rotor and harmonic oscillator, with Grimme's free-rotor entropy for soft modes, at 1 mol/L. Each state is the lowest arrangement that was found for it, with no symmetry number or entropy of conformers, so values are for one bond. Changes of conformer and of hydrogen bonds, the moves of protons away from an intermediate's centre or within the reactants' and products' complexes, and a metal's uptake of water are all taken to be fast.", "barriers_and_rates": "The barrier is the largest rise in free energy along the path, from the separate reactants, their complex, or any intermediate that is reached before that rise's top. B3LYP-D4, with estimated thermal terms, judges which minima off the path are so reached. But where such a minimum seemed deep enough to raise the barrier, and its way in lay within about 30 kJ/mol of that top, ωB97M-V at 25 °C settles it for all methods. Every method's barrier is along the path that is lowest by ωB97M-V, which needn't be its own lowest. Rates are Eyring's, with no tunnelling or recrossing. The continuum is that of pure water at 25 °C at every temperature, which is a rough stand-in for a hot or concentrated bath, and its own entropy is counted in the energy. Bringing molecules together costs a gas's entropy here, so a barrier from the separate reactants probably grows too fast with temperature, by roughly 15 kJ/mol in 100 K, and these rates give no reliable activation energy."}, "known_errors": "These calculations missed their check against measurements, in every method. On 31 measured rates of molecules in water, ωB97M-V's barriers are 13 kJ/mol (17%) off on average, which is over a hundredfold in rate. It orders 49 of 53 clearly different pairs of molecules' rates rightly, but its differences are about as far off as the measured ones are large. Against 19 etch rates of Si, Ge and their compounds, each taken as one site's barrier, it's 27 kJ/mol (30%) off, and orders only 16 of 21 clear pairs rightly, so it doesn't predict selectivities. Its 22 activation energies are 30 kJ/mol (51%) too low on average. No molecule tested an oxidation, fluoride's attack on Si, or any bond of Si or Ge but Si–O, and nothing tested HfO₂, ZrO₂, a low-k film or any III–V compound but AlN. For Si–Si and Si–H bonds, ωB97M-V's barriers are 4 kJ/mol (5%) off on average against five etch rates of silicon, in baths with no oxidant. In our own tests, three new searches in place of the one, with an earlier and less thorough way of following them up, moved 102 barriers by 4 kJ/mol (6%) on average, 13 of them by over 10, and by at most 26. Converging and vibrating the structures again in a triple-zeta basis on every atom moved 21 smaller cases' barriers by 1.2 kJ/mol (1.4%) on average, and by at most 4. The forces leave out the grid's response. Adding it, on a finer grid, moved 34 structures' free energies by 0.3 kJ/mol on average (0.4% of a typical barrier), and by at most 3.", "separate_reactants": {"about": "The zero of every level is the cluster alone at 1 mol/L, and the etchant together with its waters at 1 mol/L, each in the continuum. That leaves out the coming together of Cl⁻, H₃O⁺ and HF from a dilute bath, whose free energy is +45 kJ/mol by ωB97M-V at 1 mol/L, from three waters round each.", "cluster": {"centre": "Si2", "centre's_charge": 1.17, "centre's_neighbours": [{"atoms": "Si2–Si5", "group": "SiH₃, which leaves", "length_ang": 2.356, "bond_order": 0.94, "charge": 0.35}, {"atoms": "Si2–F1", "group": "F", "length_ang": 1.63, "bond_order": 0.62, "charge": -0.58, "hydrogen_bonds_accepted": 0, "angle_from_the_leaving_atom": 108}, {"atoms": "Si2–F3", "group": "F", "length_ang": 1.63, "bond_order": 0.62, "charge": -0.58, "hydrogen_bonds_accepted": 0, "angle_from_the_leaving_atom": 108}, {"atoms": "Si2–Si4", "group": "SiH₃", "length_ang": 2.356, "bond_order": 0.94, "charge": 0.35, "angle_from_the_leaving_atom": 120}], "highest_filled_eV": -9.652, "lowest_empty_eV": 0.825}, "etchant_with_its_waters": {"molecules": "Cl⁻ + HF + H₃O⁺ + 2 H₂O", "highest_filled_eV": -9.801, "imaginary_modes_counted_as_real_per_cm": ["38i"]}}, "mechanism": "associative: the centre takes a new group, and the bond breaks afterwards", "lowest_path_found": [{"point": "the reactants' complex", "molecules": "Si₃H₆F₂ + HF + Cl⁻ + H₃O⁺ + 2 H₂O", "free_energy_at_25_C_kJ_per_mol": {"ωB97M-V": 20.5, "PBE0-D3(BJ)": 24.8, "r²SCAN-D4": 25.4, "LC-ωPBE-D3(BJ)": 24.6, "CCSD(T)": 23.9, "ωB97M-V in C-PCM": 29.2}, "energy_without_thermal_terms_by_ωB97M-V_kJ_per_mol": -42.8, "centre": "Si2", "centre's_charge": 1.12, "centre's_neighbours": [{"atoms": "Si2–Si5", "group": "SiH₃, which leaves", "length_ang": 2.354, "bond_order": 0.94, "charge": 0.36}, {"atoms": "Si2–F1", "group": "F", "length_ang": 1.645, "bond_order": 0.59, "charge": -0.6, "hydrogen_bonds_accepted": 0, "angle_from_the_leaving_atom": 105}, {"atoms": "Si2–F3", "group": "F", "length_ang": 1.648, "bond_order": 0.59, "charge": -0.56, "hydrogen_bonds_accepted": 1, "angle_from_the_leaving_atom": 111}, {"atoms": "Si2–Si4", "group": "SiH₃", "length_ang": 2.353, "bond_order": 0.94, "charge": 0.36, "angle_from_the_leaving_atom": 123}]}, {"point": "saddle 1", "what": "Between the two ends of its descents, Si2–F6 forms and H17 moves from F6 to O9.", "unstable_mode_per_cm": "156i", "that_mode_mostly_changes": ["Si2–F6", "F6–H17", "O9–H17"], "free_energy_at_25_C_kJ_per_mol": {"ωB97M-V": 41.4, "PBE0-D3(BJ)": 49.9, "r²SCAN-D4": 46.1, "LC-ωPBE-D3(BJ)": 48.5, "CCSD(T)": 48.1, "ωB97M-V in C-PCM": 54.0}, "energy_without_thermal_terms_by_ωB97M-V_kJ_per_mol": -26.5, "centre": "Si2", "centre's_charge": 1.15, "centre's_neighbours": [{"atoms": "Si2–Si5", "group": "SiH₃, which leaves", "length_ang": 2.343, "bond_order": 0.94, "charge": 0.37}, {"atoms": "Si2–F1", "group": "F", "length_ang": 1.655, "bond_order": 0.58, "charge": -0.56, "hydrogen_bonds_accepted": 1, "angle_from_the_leaving_atom": 112}, {"atoms": "Si2–F3", "group": "F", "length_ang": 1.658, "bond_order": 0.57, "charge": -0.61, "hydrogen_bonds_accepted": 0, "angle_from_the_leaving_atom": 103}, {"atoms": "Si2–Si4", "group": "SiH₃", "length_ang": 2.343, "bond_order": 0.94, "charge": 0.37, "angle_from_the_leaving_atom": 125}, {"atoms": "Si2–F6", "group": "F", "length_ang": 2.323, "bond_order": 0.15, "charge": -0.6, "hydrogen_bonds_accepted": 1, "angle_from_the_leaving_atom": 77}], "other_changing_bonds": [{"atoms": "F6–H17", "length_ang": 1.188, "bond_order": 0.36}, {"atoms": "O9–H17", "length_ang": 1.163, "bond_order": 0.46}]}, {"point": "intermediate 1", "what": "an adduct", "molecules": "Si₃H₆F₃⁻ + Cl⁻ + 2 H₃O⁺ + H₂O", "free_energy_at_25_C_kJ_per_mol": {"ωB97M-V": 35.7, "PBE0-D3(BJ)": 45.0, "r²SCAN-D4": 41.8, "LC-ωPBE-D3(BJ)": 43.7, "CCSD(T)": 42.4, "ωB97M-V in C-PCM": 56.0}, "energy_without_thermal_terms_by_ωB97M-V_kJ_per_mol": -37.5, "centre": "Si2", "centre's_charge": 1.19, "centre's_neighbours": [{"atoms": "Si2–Si5", "group": "SiH₃, which leaves", "length_ang": 2.351, "bond_order": 0.93, "charge": 0.33}, {"atoms": "Si2–F1", "group": "F", "length_ang": 1.682, "bond_order": 0.55, "charge": -0.56, "hydrogen_bonds_accepted": 1, "angle_from_the_leaving_atom": 116}, {"atoms": "Si2–F3", "group": "F", "length_ang": 1.711, "bond_order": 0.49, "charge": -0.65, "hydrogen_bonds_accepted": 0, "angle_from_the_leaving_atom": 96}, {"atoms": "Si2–Si4", "group": "SiH₃", "length_ang": 2.35, "bond_order": 0.93, "charge": 0.34, "angle_from_the_leaving_atom": 126}, {"atoms": "Si2–F6", "group": "F", "length_ang": 1.863, "bond_order": 0.36, "charge": -0.61, "hydrogen_bonds_accepted": 1, "angle_from_the_leaving_atom": 86}]}, {"point": "saddle 2", "what": "Between the two ends of its descents, Si2–Si5 breaks and H22 moves from O9 to Si5.", "unstable_mode_per_cm": "114i", "that_mode_mostly_changes": ["Si2–Si5", "Si5–H22"], "free_energy_at_25_C_kJ_per_mol": {"ωB97M-V": 104.9, "PBE0-D3(BJ)": 111.5, "r²SCAN-D4": 104.4, "LC-ωPBE-D3(BJ)": 123.1, "CCSD(T)": 112.8, "ωB97M-V in C-PCM": 129.6}, "energy_without_thermal_terms_by_ωB97M-V_kJ_per_mol": 36.8, "centre": "Si2", "centre's_charge": 1.54, "centre's_neighbours": [{"atoms": "Si2–Si5", "group": "SiH₃, which leaves", "length_ang": 3.004, "bond_order": 0.34, "charge": -0.15}, {"atoms": "Si2–F1", "group": "F", "length_ang": 1.652, "bond_order": 0.56, "charge": -0.61, "hydrogen_bonds_accepted": 0, "angle_from_the_leaving_atom": 171}, {"atoms": "Si2–F3", "group": "F", "length_ang": 1.624, "bond_order": 0.61, "charge": -0.58, "hydrogen_bonds_accepted": 0, "angle_from_the_leaving_atom": 75}, {"atoms": "Si2–Si4", "group": "SiH₃", "length_ang": 2.329, "bond_order": 0.93, "charge": 0.33, "angle_from_the_leaving_atom": 83}, {"atoms": "Si2–F6", "group": "F", "length_ang": 1.621, "bond_order": 0.61, "charge": -0.58, "hydrogen_bonds_accepted": 0, "angle_from_the_leaving_atom": 88}], "other_changing_bonds": [{"atoms": "Si5–H22", "length_ang": 2.331, "bond_order": 0.12}]}, {"point": "the products' complex", "molecules": "Si₂H₃F₃ + SiH₄ + Cl⁻ + H₃O⁺ + 2 H₂O", "free_energy_at_25_C_kJ_per_mol": {"ωB97M-V": -106.4, "PBE0-D3(BJ)": -75.4, "r²SCAN-D4": -91.7, "LC-ωPBE-D3(BJ)": -86.8, "CCSD(T)": -102.8, "ωB97M-V in C-PCM": -98.9}, "energy_without_thermal_terms_by_ωB97M-V_kJ_per_mol": -164.6, "centre": "Si2", "centre's_charge": 1.64, "centre's_neighbours": [{"atoms": "Si2–Si5", "group": "SiH₄, which leaves", "length_ang": 4.06, "bond_order": 0, "charge": 0.58}, {"atoms": "Si2–F1", "group": "F", "length_ang": 1.604, "bond_order": 0.65, "charge": -0.57, "hydrogen_bonds_accepted": 0}, {"atoms": "Si2–F3", "group": "F", "length_ang": 1.605, "bond_order": 0.64, "charge": -0.57, "hydrogen_bonds_accepted": 0}, {"atoms": "Si2–Si4", "group": "SiH₃", "length_ang": 2.33, "bond_order": 0.94, "charge": 0.35}, {"atoms": "Si2–F6", "group": "F", "length_ang": 1.617, "bond_order": 0.62, "charge": -0.59, "hydrogen_bonds_accepted": 0}]}], "barrier": {"at_25_C_kJ_per_mol": {"ωB97M-V": 104.9, "PBE0-D3(BJ)": 111.5, "r²SCAN-D4": 104.4, "LC-ωPBE-D3(BJ)": 123.1, "CCSD(T)": 112.8, "ωB97M-V in C-PCM": 129.6}, "range_over_the_methods_kJ_per_mol": 25.2, "that_range_as_percent_of_ωB97M-V's_barrier": 24, "by_ωB97M-V_it_runs": "from the separate reactants to saddle 2", "its_parts_by_ωB97M-V_kJ_per_mol": {"energy_in_a_vacuum": 140.2, "the_continuum": -103.4, "zero_point_energy": 14.4, "thermal_enthalpy": 0.7, "minus_T_times_entropy": 53.0}, "the_same_rise_by_the_structures'_B3LYP-D4_kJ_per_mol": 129.0}, "rates": [{"celsius": 25, "barrier_by_ωB97M-V_kJ_per_mol": 104.9, "log10_of_the_rate_per_second_with_1_mol_per_L_of_etchant_with_its_parts_together": {"ωB97M-V": -5.6, "PBE0-D3(BJ)": -6.7, "r²SCAN-D4": -5.5, "LC-ωPBE-D3(BJ)": -8.8, "CCSD(T)": -7.0, "ωB97M-V in C-PCM": -9.9}}, {"celsius": 80, "barrier_by_ωB97M-V_kJ_per_mol": 114.8, "log10_of_the_rate_per_second_with_1_mol_per_L_of_etchant_with_its_parts_together": {"ωB97M-V": -4.1, "PBE0-D3(BJ)": -5.1, "r²SCAN-D4": -4.0, "LC-ωPBE-D3(BJ)": -6.8, "CCSD(T)": -5.3, "ωB97M-V in C-PCM": -7.8}}], "another_path": {"mechanism": "direct: no adduct of the new group was found to lie on the path", "points": ["the reactants' complex", {"point": "saddle 3", "what": "Between the two ends of its descents, Si2–F6 forms, Si2–Si5 breaks, H17 moves from O8 to O9 and H22 moves from O9 to Si5.", "unstable_mode_per_cm": "95i", "that_mode_mostly_changes": ["Si2–Si5", "Si5–H22"], "free_energy_at_25_C_kJ_per_mol": {"ωB97M-V": 105.1, "PBE0-D3(BJ)": 113.5, "r²SCAN-D4": 105.6, "LC-ωPBE-D3(BJ)": 124.9, "CCSD(T)": 112.9, "ωB97M-V in C-PCM": 122.0}, "energy_without_thermal_terms_by_ωB97M-V_kJ_per_mol": 45.6, "centre": "Si2", "centre's_charge": 1.57, "centre's_neighbours": [{"atoms": "Si2–Si5", "group": "SiH₃, which leaves", "length_ang": 3.184, "bond_order": 0.22, "charge": -0.2}, {"atoms": "Si2–F1", "group": "F", "length_ang": 1.631, "bond_order": 0.6, "charge": -0.6, "hydrogen_bonds_accepted": 0, "angle_from_the_leaving_atom": 172}, {"atoms": "Si2–F3", "group": "F", "length_ang": 1.612, "bond_order": 0.63, "charge": -0.57, "hydrogen_bonds_accepted": 0, "angle_from_the_leaving_atom": 73}, {"atoms": "Si2–Si4", "group": "SiH₃", "length_ang": 2.328, "bond_order": 0.94, "charge": 0.36, "angle_from_the_leaving_atom": 80}, {"atoms": "Si2–F6", "group": "F", "length_ang": 1.63, "bond_order": 0.59, "charge": -0.55, "hydrogen_bonds_accepted": 1, "angle_from_the_leaving_atom": 85}], "other_changing_bonds": [{"atoms": "Si5–H22", "length_ang": 2.273, "bond_order": 0.17}, {"atoms": "O8–H17", "length_ang": 1.491, "bond_order": 0.21}, {"atoms": "O9–H17", "length_ang": 1.042, "bond_order": 0.62}, {"atoms": "O9–H22", "length_ang": 1.025, "bond_order": 0.67}], "other_imaginary_modes_counted_as_real_per_cm": ["17i"]}, "the products' complex"], "barrier_at_25_C_kJ_per_mol": {"ωB97M-V": 105.1, "PBE0-D3(BJ)": 113.5, "r²SCAN-D4": 105.6, "LC-ωPBE-D3(BJ)": 124.9, "CCSD(T)": 112.9, "ωB97M-V in C-PCM": 122.0}}, "net_reaction": {"about": "That bond's reaction with the neutral reagent, between separate molecules in the continuum with no explicit water, each at 1 mol/L but for water, which is pure. Against eight measured equilibria, ωB97M-V's net reactions are 28 kJ/mol (109%) too favourable for the four in which HF replaces a borate's OH, and 6 (47%) off on average for the rest. Against the NBS tables (Wagman et al., J. Phys. Chem. Ref. Data 11, Suppl. 2, 1982), ωB97M-V in SMD hydrates a lone HF 14 kJ/mol (43%) too weakly, and a water 4 kJ/mol (16%) too strongly, which by itself makes the side with HF too high.", "smiles": "F + F[Si](F)([SiH3])[SiH3] >> F[Si](F)(F)[SiH3] + [SiH4]", "free_energy_at_25_C_kJ_per_mol": {"ωB97M-V": -158.3, "PBE0-D3(BJ)": -135.7, "r²SCAN-D4": -154.2, "LC-ωPBE-D3(BJ)": -142.3, "CCSD(T)": -155.2, "ωB97M-V in C-PCM": -159.9}, "energy_without_thermal_terms_by_ωB97M-V_kJ_per_mol": -152.3}, "starts_in_the_search": 8509, "series": ["Si–SiH₃, with F or SiH₃ on the centre, in which what changes is the number of SiH₃ groups on the centre", "Si(SiH₃)–SiH₃, with H or F on the centre, in which what changes is the number of F groups on the centre", "Si(SiH₃)–SiH₃, with OH or F on the centre, in which what changes is the number of F groups on the centre", "MF₂ with two M′H₃ groups, one of which leaves, in which what changes is the elements M and M′", "Si(SiH₃)F₂–SiH₃ with each etchant"], "structures_ang": {"the separate cluster": ["F 0.910 0.989 1.767", "Si 0.670 0.075 0.439", "F 2.112 -0.649 0.212", "Si 0.292 1.518 -1.384", "Si -0.909 -1.588 0.980", "H 1.452 2.432 -1.536", "H -0.944 2.298 -1.127", "H 0.124 0.700 -2.611", "H -2.196 -0.929 1.316", "H -0.420 -2.374 2.141", "H -1.090 -2.474 -0.197"], "the reactants' complex": ["F 3.353 1.048 0.478", "Si 1.756 1.024 0.083", "F 1.342 -0.417 0.768", "Si 0.798 2.812 1.276", "Si 1.714 0.868 -2.265", "F -1.734 -2.556 2.022", "Cl -1.280 1.026 -0.669", "O -1.301 -1.845 -1.799", "O -2.107 -0.211 2.024", "O -0.016 -2.710 0.133", "H -0.265 2.342 2.194", "H 1.869 3.458 2.085", "H 0.263 3.815 0.326", "H 3.120 0.821 -2.754", "H 1.022 -0.365 -2.709", "H 1.058 2.068 -2.837", "H -1.928 -1.510 2.026", "H -1.349 -0.882 -1.563", "H -0.555 -2.383 -0.738", "H -0.786 -1.883 -2.622", "H -1.852 0.187 1.146", "H -3.044 0.010 2.154", "H -0.682 -2.736 0.890", "H 0.605 -1.979 0.353"], "saddle 1": ["F -0.048 1.647 0.262", "Si -1.338 1.057 1.115", "F -1.348 2.227 2.288", "Si -3.342 1.419 -0.044", "Si -0.810 -0.896 2.296", "F -1.296 -0.565 -0.548", "Cl 1.741 0.616 -3.540", "O 2.385 1.104 -0.718", "O 0.542 -1.504 -1.671", "O 2.709 -1.348 -0.002", "H -4.189 0.202 0.029", "H -4.098 2.554 0.553", "H -3.054 1.738 -1.465", "H -0.589 -0.606 3.739", "H -1.937 -1.854 2.178", "H 0.420 -1.516 1.745", "H -0.357 -1.027 -1.109", "H 2.198 1.000 -1.728", "H 2.596 0.163 -0.368", "H 1.527 1.364 -0.301", "H 1.296 -1.596 -1.032", "H 0.866 -0.857 -2.361", "H 2.579 -1.552 0.939", "H 3.547 -1.770 -0.257"], "intermediate 1": ["F -0.029 1.684 0.213", "Si -1.344 0.887 0.893", "F -1.383 2.035 2.163", "Si -3.451 1.434 0.006", "Si -0.851 -0.961 2.261", "F -1.212 -0.290 -0.544", "Cl 1.840 0.540 -3.538", "O 2.378 1.152 -0.695", "O 0.677 -1.481 -1.667", "O 2.689 -1.325 0.035", "H -4.306 0.216 -0.047", "H -4.180 2.465 0.793", "H -3.308 1.937 -1.389", "H 0.455 -1.565 1.877", "H -0.791 -0.632 3.711", "H -1.891 -2.011 2.075", "H -0.097 -1.004 -1.198", "H 2.239 1.022 -1.703", "H 2.600 0.230 -0.324", "H 1.489 1.394 -0.319", "H 1.422 -1.567 -0.993", "H 1.025 -0.847 -2.383", "H 2.500 -1.551 0.962", "H 3.529 -1.763 -0.187"], "saddle 2": ["F 2.479 0.624 -2.053", "Si 1.319 1.221 -1.039", "F 1.146 2.653 -1.786", "Si 2.372 1.061 1.032", "Si -0.738 2.715 0.561", "F 0.141 0.216 -1.516", "Cl -3.516 -1.289 -0.731", "O 0.308 -2.433 0.440", "O -1.316 -0.493 1.105", "O -1.201 -2.850 -1.608", "H 1.526 0.201 1.895", "H 2.456 2.426 1.601", "H 3.743 0.479 0.960", "H 0.093 3.929 0.884", "H -1.695 3.267 -0.469", "H -1.635 2.660 1.781", "H -0.611 -1.199 0.918", "H -0.534 -2.731 -0.838", "H 1.238 -2.222 0.244", "H 0.330 -3.176 1.069", "H -2.109 -0.701 0.492", "H -0.947 0.411 0.841", "H -0.808 -2.471 -2.417", "H -2.043 -2.298 -1.369"], "the products' complex": ["F 2.068 -2.073 -0.846", "Si 0.895 -1.793 0.213", "F 0.914 -0.219 0.527", "Si -1.184 -2.765 -0.188", "Si -1.317 0.168 2.997", "F 1.522 -2.416 1.567", "Cl -0.281 -0.589 -2.536", "O -1.153 1.944 -1.001", "O 1.185 2.807 -0.754", "O 2.301 1.092 -2.209", "H -1.140 -3.535 -1.449", "H -2.226 -1.718 -0.197", "H -1.432 -3.694 0.946", "H -2.285 0.236 4.118", "H -0.039 0.803 3.398", "H -1.078 -1.255 2.649", "H 0.174 2.502 -0.816", "H 1.721 2.124 -1.351", "H -1.546 1.693 -0.149", "H -0.984 1.088 -1.479", "H 1.263 3.691 -1.156", "H -1.880 0.870 1.818", "H 1.542 0.474 -2.376", "H 2.960 0.567 -1.727"], "saddle 3": ["F 3.143 0.633 -1.211", "Si 1.745 0.929 -0.424", "F 1.516 2.467 -0.848", "Si 2.186 0.433 1.807", "Si -0.969 1.899 0.928", "F 0.771 0.035 -1.378", "Cl -3.188 -1.839 -1.322", "O 0.952 -2.639 0.061", "O -1.112 -1.366 0.793", "O -1.663 0.255 -2.581", "H 1.244 -0.598 2.287", "H 2.028 1.699 2.557", "H 3.585 -0.057 1.955", "H -0.330 3.099 1.584", "H -1.634 2.553 -0.266", "H -2.174 1.720 1.833", "H -0.273 -1.905 0.490", "H -0.758 0.220 -2.183", "H 0.969 -2.737 -0.906", "H 0.975 -3.545 0.410", "H -1.839 -1.518 0.105", "H -0.881 -0.368 0.788", "H -2.044 1.127 -2.350", "H -2.250 -0.497 -2.126"]}, "run_times": ["search by a learned potential (OrbMol-v2) plus a model of solvation (24 atoms): 669 s on 32 vCPUs (AMD EPYC).", "convergence of saddles, with the descents to their ends, by B3LYP-D4 in C-PCM water, in PySCF, 3 runs (24 atoms): 581 to 1,096 s each on 8 vCPUs (Intel Xeon).", "relaxation of the lowest candidates by B3LYP-D4 in C-PCM water, in PySCF, 3 runs (24 atoms): 353 to 594 s each on 8 vCPUs (AMD EPYC).", "vibrations by B3LYP-D4 in C-PCM water, in PySCF, 6 runs (24 atoms): 565 to 710 s each on 16 vCPUs (AMD EPYC).", "search by a learned potential (OrbMol-v2) plus a model of solvation, 2 runs (11 to 13 atoms): 17 to 255 s each on 16 vCPUs (AMD EPYC, Intel Xeon).", "relaxation of the lowest candidates by B3LYP-D4 in C-PCM water, in PySCF, 5 runs (2 to 13 atoms): 12 to 258 s each on 4 vCPUs (AMD EPYC).", "vibrations by B3LYP-D4 in C-PCM water, in PySCF, 5 runs (2 to 13 atoms): 7 to 166 s each on 4 vCPUs (AMD EPYC, Intel Xeon).", "search by a learned potential (OrbMol-v2) plus a model of solvation, 3 runs (2 to 8 atoms): 11 to 22 s each on 4 vCPUs (AMD EPYC).", "def2-TZVPD single points in PySCF, in four functionals in SMD water, and in ωB97M-V also in C-PCM and a vacuum, 11 runs (2 to 24 atoms): 11 to 781 s each on 4 vCPUs (AMD EPYC, Intel Xeon)."]}